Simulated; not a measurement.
{"formula": "BaAgScSe3", "space_group": "P2_1/m", "property": "point defect", "of": {"defect": "Mg on Sc's site"}, "method": {"name": "HSE06 supercell at one k-point, with the atoms held where r²SCAN+rVV10 left them after a search in PBEsol, and corrected for its size", "program": "VASP 6.6.1, with our DFT code for the band gap and the permittivities, and pydefect 0.10.1 for the correction"}, "notes": ["Charges from +1 to −1 were calculated, in a supercell of 48 atoms whose images lie 10.5 Å apart. There, at one mean-value k-point, away from Γ, VASP relaxed eight defect structures with PBEsol, and then, with r²SCAN+rVV10, the best at each charge that the defect held. A relaxation stops, often at its first step in the second functional, once it is predicted to gain under 4 meV more in the first or 8 meV in the second, and that gain is counted. One that runs out of steps may have up to 50 meV left. The size correction (after Kumagai and Oba) uses a static permittivity of 13.0 to 18.9 by axis.", "Only the nearest neighbours are listed, so longer bonds may be left out.", "A shallow level's depth isn't the hybrid's own, since the model takes its mass and permittivity from the study in r²SCAN.", "The remaining notes are on the crystal's structure and ground state.", "r²SCAN+rVV10 puts Cu's and Ag's filled d levels too high, so such a compound's gap is typically 0.6 to 1.1 eV too narrow, and can close."], "caution": "Some of these results are doubtful; see the notes after them.", "values": {"host_band_gap_eV": 1.41, "stable_charges": [0, -1], "transition_levels": [{"charges": "0/-1", "above_valence_band_eV": 0.03, "below_conduction_band_eV": 1.39, "kind": "shallow acceptor"}]}, "structure": {"cell": {"a": 8.223, "b": 4.133, "c": 9.457, "beta": 107.6}, "sites": [["Ag", "2e", 0.0871, 0.25, 0.0933], ["Ba", "2e", 0.2249, 0.25, 0.7607], ["Sc", "2e", 0.6813, 0.25, 0.6533], ["Se", "2e", 0.1038, 0.25, 0.3732], ["Se", "2e", 0.544, 0.25, 0.3568], ["Se", "2e", 0.7278, 0.25, 0.9533]], "relaxed_in": "r²SCAN+rVV10", "starting_structure": "a calculated one from the Alexandria database"}, "ground_state": {"method": "r²SCAN+rVV10", "program": "our DFT code", "energy_above_hull_meV_per_atom": 0, "magnetic_order": "none"}, "notes_on_the_results": {"notes": ["VASP then ran HSE06 on two of the defect's structures and on the perfect cell, with the atoms held. Those are the states that were stable in r²SCAN or might become so, and the hybrid hasn't tested any other charge. The valence-band top is the perfect cell's highest level, moved by r²SCAN's step from its k-point to the true top, and the gap of 1.4 eV is HSE06's by our DFT code.", "As the Fermi level rises through the gap, the defect's charge goes from 0 to −1. (0/−1) is shallow: no deeper state of its hole was found, and a hydrogen-like model with a calculated band mass of 0.52 free-electron masses binds it by roughly 0.027 eV. No positive state was found to be stable in the gap.", "Counting from the valence-band top, the study from r²SCAN+rVV10's energies, in the same gap, has (0/−1) shallow, about 0.027 eV from the valence-band top by a hydrogen-like model.", "At a charge of −1, it has 6 Se at 2.63 to 2.85 Å, where Sc had 6 Se at 2.69 to 2.78 Å.", "Another form of this crystal is 4 meV per atom lower, so this one may be unstable to a distortion that this supercell can't hold."], "on_the_method": {"known_error": "Only two deep acceptors' levels were checked, which were 0.06 and 0.13 eV deeper than measured."}}, "run_times": {"this_property": ["Our DFT code, r²SCAN single point, 2 runs (12 atoms): 12 s (36 k-points) and 22 s (120 k-points) on 4 vCPUs (AMD EPYC).", "Our DFT code, r²SCAN single point with band energies (12 atoms, 80 k-points, bands at 141 k-points): 20 s on 16 vCPUs (AMD EPYC).", "Our DFT code, r²SCAN single point with band energies (12 atoms, 80 k-points, bands at 21 k-points): 25 s on 4 vCPUs (AMD EPYC).", "Our DFT code, HSE06 single point with band energies (12 atoms, 48 k-points, bands at 1 k-point): 3.1 min on 16 vCPUs (AMD EPYC).", "Our DFT code, r²SCAN single point with band energies (12 atoms, 70 k-points, bands at 4 k-points): 17 s on 4 vCPUs (AMD EPYC).", "Our DFT code, r²SCAN DFPT Γ-point phonons, permittivity and Born charges with their ground state (12 atoms, 80 k-points, further k-points of its own for the field's response): 2.4 min on 16 vCPUs (AMD EPYC).", "pydefect, finite-size charge corrections, 9 runs: 2 to 3 s each on 4 vCPUs (AMD EPYC), summing to 19 s.", "Its runs, timed or not, include those on the perfect crystal, and the semilocal search for the defect's structures."]}}